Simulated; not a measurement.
{"series": "Knocking Cl off chlorinated monoclinic HfO₂(-111), with 2.3 terminal Cl and 6.9 bridging Cl per nm², from atom 118", "what_changes": "the kick's angle from the normal, at one azimuth", "about": "These values are gathered from the members' own records, and the series may have further members that aren't given here. A pair of members is compared in the methods that have both. The methods disagree on it if two put it in opposite orders, each by more than any stated margin, and it's otherwise too close to tell if one is within that margin. Signs are counted likewise. A percentage is null where the mean size is within the margin. Agreement between methods doesn't show that they're right.", "quantities": [{"quantity": "the least kick that takes it off, in eV", "methods_and_checks": ["Molecular dynamics in r²SCAN in VASP, on few k-points, with each threshold found to within 3%. Where surfaces are compared, each has one site, chosen for its few bonds to the host, and beside a foreign atom if any is. It needn't be the easiest site. A group's atoms all get the same velocity, and the threshold for a recoil of just one of them could be quite different. A sample was searched again in other functionals. Three thresholds in r²SCAN were checked against electron-beam damage. A threshold's largest part is the energy to free an atom, which was checked by 24 elements' cohesive energies, without zero-point or spin–orbit terms. In r²SCAN those are a mean of 0.36 eV (6%) off, and the differences between elements 0.51 eV (25%), of which 94% have the right sign. The three thresholds meet the marks that were set beforehand, and those differences miss theirs, of 20%. Neither check has a surface of this sort, so it's unchecked."], "members": [{"member": "0°", "note": "Its own record lists doubts.", "r²SCAN": 5.18}, {"member": "25°", "note": "After a weaker kick it comes back while moving fast sideways, and might then bounce off. Its own record lists doubts.", "r²SCAN": 5.85}, {"member": "50°", "note": "After a weaker kick it comes back while moving fast sideways, and might then bounce off.", "r²SCAN": 8.92}]}, {"quantity": "the frozen removal energy, in eV", "methods_and_checks": ["In VASP, on few k-points. The energy to take the kicked atoms far away with every atom frozen, theirs and the slab's, as single points on the r²SCAN structure. The slab and the free atoms are each neutral, and each the lowest that a few starting spins led to. The other methods start from r²SCAN's electronic states, and only rVV10 has long-range dispersion. Nothing relaxes, so it's more than a desorption energy. It can't be measured."], "members": [{"member": "0°", "note": "Its own record lists doubts.", "r²SCAN": 5.28, "r²SCAN+rVV10": 5.44, "PBEsol": 5.28, "RPBE": 4.73, "HSE06": 5.23}, {"member": "25°", "note": "Its own record lists doubts.", "r²SCAN": 5.28, "r²SCAN+rVV10": 5.44, "PBEsol": 5.28, "RPBE": 4.73, "HSE06": 5.23}, {"member": "50°", "r²SCAN": 5.28, "r²SCAN+rVV10": 5.44, "PBEsol": 5.28, "RPBE": 4.73, "HSE06": 5.23}], "agreement": {"margin": 0.1, "all methods": {"on_each_member's_sign": {"agree": 3, "disagree": 0}, "on_each_pair's_order": {"agree": 0, "disagree": 0, "too_close_to_tell": 3}}, "r²SCAN+rVV10 against r²SCAN": {"on_each_member's_sign": {"agree": 3, "disagree": 0}, "on_each_pair's_order": {"agree": 0, "disagree": 0, "too_close_to_tell": 3}, "mean_difference": 0.16, "mean_absolute_difference_as_percent_of_the_mean_size": 3.0, "mean_absolute_difference_in_changes_between_members_as_percent_of_their_mean_size": null}, "PBEsol against r²SCAN": {"on_each_member's_sign": {"agree": 3, "disagree": 0}, "on_each_pair's_order": {"agree": 0, "disagree": 0, "too_close_to_tell": 3}, "mean_difference": 0.0, "mean_absolute_difference_as_percent_of_the_mean_size": 0.0, "mean_absolute_difference_in_changes_between_members_as_percent_of_their_mean_size": null}, "RPBE against r²SCAN": {"on_each_member's_sign": {"agree": 3, "disagree": 0}, "on_each_pair's_order": {"agree": 0, "disagree": 0, "too_close_to_tell": 3}, "mean_difference": -0.55, "mean_absolute_difference_as_percent_of_the_mean_size": 10.4, "mean_absolute_difference_in_changes_between_members_as_percent_of_their_mean_size": null}, "HSE06 against r²SCAN": {"on_each_member's_sign": {"agree": 3, "disagree": 0}, "on_each_pair's_order": {"agree": 0, "disagree": 0, "too_close_to_tell": 3}, "mean_difference": -0.05, "mean_absolute_difference_as_percent_of_the_mean_size": 0.9, "mean_absolute_difference_in_changes_between_members_as_percent_of_their_mean_size": null}}}]}